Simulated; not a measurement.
{"formula": "TaMnGe", "space_group": "P-62m", "property": "vacancy", "of": {"defect": "Mn vacancy", "charge": 0}, "method": {"name": "r²SCAN supercell, relaxed in a fixed cell", "program": "dft", "known_error": "In 25 pure metals the vacancy's energy was 0.3 eV from the measured one on average and up to 1.1 eV off; no alloy or metallic compound was checked, and of magnetic compounds only two oxides, whose O vacancies were 0.3 and 0.9 eV too high."}, "notes": ["It is in a ferrimagnetic supercell of 54 atoms that repeats every 9.7 Å.", "In the compound the chemical potential of Mn is at most its element's, and wherever it is lower, the vacancy costs less by as much.", "The values leave out spin–orbit coupling.", "The remaining notes are on the crystal's structure and ground state.", "A non-collinear magnetic order, of which none was calculated, may be lower.", "r²SCAN can give a metal moments that are too large, or that the real one lacks, and can choose the wrong order.", "r²SCAN's large moments on Mn made several metals' volumes over 5% too large in our tests."], "caution": "The crystal's structure or ground state is in some doubt; see the notes after the results.", "structure": {"cell": {"a": 6.597, "c": 3.576}, "sites": [["Ta", "3f", 0.4116, 0, 0], ["Mn", "3g", 0.7469, 0, 0.5], ["Ge", "1a", 0, 0, 0], ["Ge", "2d", "1/3", "2/3", 0.5]], "relaxed_in": "r²SCAN", "starting_structure": "a calculated one from the Materials Project"}, "values": {"formation_energy_with_its_atom_put_in_its_element_eV": 1.22, "the_same_with_no_atom_moved_eV": 1.6, "element_as": "antiferromagnetic δ-Mn (space group Im-3m, lower in r²SCAN than its usual form)", "change_of_net_moment_muB": 3.3}, "ground_state": {"method": "r²SCAN", "program": "dft", "energy_above_hull_meV_per_atom": 0, "magnetic_order": "ferrimagnetic", "kind_of_order_is_decided_in_this_method": false}, "notes_on_the_results": {"notes": ["A magnetic order or a slight distortion makes its Mn atoms unlike, and this is the cheapest that was calculated.", "Relaxing moves the nearest atoms: 4 Ge by 0.13 to 0.26 Å inwards; 2 Ta by 0.01 Å outwards; 2 Mn by 0.04 Å inwards.", "A learned potential (PET-OMat) gave DFT its first guesses, and found no other low minimum by pushing the atoms around this vacancy. Also relaxed: another Mn, 0.15 eV higher (its largest move is Ge's 0.24 Å).", "The remaining notes are on the crystal's structure and ground state.", "The magnetic order is undecided, since most of the net moment is that of Mn spins, alone or in chains or layers, on which the other spins' couplings largely cancel, and no order was obtained that differs only in that these alternate.", "In its magnetic order, a distortion shifts atoms by up to 0.02 Å, which is averaged out in the structure that is given."]}, "run_times": {"this_property": ["The learned potential PET-OMat, relaxations of a supercell with a vacancy (53 atoms, 2 defect positions): 40 s on 16 vCPUs (AMD EPYC).", "r²SCAN relaxation in a fixed cell, 3 runs (24 k-points, spin-polarised): from 1.7 min (53 atoms, 4 steps) to 2.7 min (54 atoms, 5 steps) on 16 vCPUs (AMD EPYC), summing to 6.4 min.", "r²SCAN single point (9 atoms, 1,050 k-points, spin-polarised): 5 s on one H100 GPU.", "r²SCAN single point (9 atoms, 144 k-points, spin-polarised): 48 s on 4 vCPUs (Intel Xeon Platinum 8488C).", "r²SCAN single point, 4 runs (53 atoms, spin-polarised): from 50 s (24 k-points) to 8.8 min (175 k-points) on 16 vCPUs (AMD EPYC), summing to 17 min.", "Together these used 6.4 vCPU-hours and 5 s of an H100.", "Its runs, timed or not, include those on the perfect crystal, but not any shared ones behind its element's energy."]}}